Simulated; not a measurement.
{"formula": "Mg2Rh2Ge3", "space_group": "C2/m", "property": "plasma frequency and Fermi velocity", "method": {"name": "r²SCAN", "program": "The DFT code and BoltzTraP2 26.3.1", "known_error": "In our tests on 28 metals, its plasma frequencies missed the measured ones by 13% in the median and were mostly too high, most of all in the magnets Fe and FeSn, at 1.7 and 2.6 times the measured."}, "notes": ["BoltzTraP2 interpolated the bands from 514 irreducible k-points. The sums over the Fermi surface are at 300 K, without spin–orbit coupling. The plasma frequency is Drude's, unscreened. All electrons are taken to have one mean free path λ, which isn't calculated. Correlations that make electrons heavier are left out."], "values": {"plasma_frequency_eV": 4.79, "rms_fermi_velocity_1e5_m_per_s": 6.94, "resistivity_times_mean_free_path_1e-16_ohm_m2": 16.3, "lowest_plasma_frequency_eV": 4.16, "highest_plasma_frequency_eV": 5.42, "resistivity_times_mean_free_path_along_best_axis_1e-16_ohm_m2": 13.2, "resistivity_times_mean_free_path_along_worst_axis_1e-16_ohm_m2": 21.1}, "structure": {"cell": {"a": 9.453, "b": 3.927, "c": 6.806, "beta": 112.96}, "sites": [["Mg", "4i", 0.3373, 0, 0.194], ["Rh", "4i", 0.3727, 0, 0.7866], ["Ge", "2a", 0, 0, 0], ["Ge", "4i", 0.1269, 0, 0.462]], "relaxed_in": "r²SCAN", "starting_structure": "a calculated one from the Alexandria database"}, "ground_state": {"method": "r²SCAN", "program": "dft", "energy_above_hull_meV_per_atom": 59, "magnetic_order": "none"}, "notes_on_the_results": {"notes": ["The plasma frequency is 5.42 eV along b, 4.71 at 5° from c and 4.16 at 5° from the normal to the bc plane, with a root mean square of 4.79. On their own k-mesh, these sums have 0.30 states per eV and atom at the Fermi level.", "The resistivity times λ is 13.2 × 10⁻¹⁶ Ω m² along b, 16.2 at 6° from the normal to the ab plane and 21.1 at 6° from a, with a harmonic mean of 16.3."]}, "run_times": {"this_property": ["r²SCAN single point with band energies, 3 runs (7 atoms, 400 k-points): from 8 s (bands at 205 k-points) to 11 s (bands at 320 k-points) on 16 vCPUs (AMD EPYC), summing to 29 s.", "BoltzTraP2, band interpolation and Boltzmann transport, 2 runs (7 atoms, 4 bands): 7 s (205 irreducible k-points) and 11 s (514 irreducible k-points) on 4 vCPUs (AMD EPYC).", "Together these used 8.9 vCPU-minutes."]}}